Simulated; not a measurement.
{"series": "Capture at the levels of Sn_Mg in rock-salt MgO", "what_changes": "the charge", "about": "These values are gathered from the members' own records, and the series may have further members that aren't given here. A pair of members is compared in the methods that have both. The methods disagree on it if two put it in opposite orders, each by more than any stated margin, and it's otherwise too close to tell if one is within that margin. Signs are counted likewise. A percentage is null where the mean size is within the margin. Agreement between methods doesn't show that they're right.", "quantities": [{"quantity": "the level above the valence band, in eV", "methods_and_checks": ["DFT, in supercells of 120 to 224 sites, with the screened hybrid HSE06, r²SCAN with 1/ε∞ of exact exchange (DD-r²SCAN), the middle-range hybrid HISS and plain r²SCAN. Each has its own band edges and its own curves, along the line between the two charges' minima. A small v is a vacancy. HSE06's levels passed their lab check, missing 55 measured ones, mostly in Si, Ge and GaN, by 0.13 eV on average (10% of the gap), while HISS's and r²SCAN's failed it. HSE06's differences within a host missed by 0.14 eV, nearly their own mean size, its only three in oxides were about 0.4 eV too shallow, and no gate oxide or silicon nitride was checked."], "members": [{"member": "(+2/+1)", "note": "+1 is never the stable charge.", "HSE06": 4.64, "DD-r²SCAN": 6.01, "HISS": 5.57, "r²SCAN": 3.82}, {"member": "(+1/0)", "note": "+1 is never the stable charge.", "HSE06": 4.32, "DD-r²SCAN": 5.61, "HISS": 5.09, "r²SCAN": 3.59}], "agreement": {"margin": 0.03, "all methods": {"on_each_member's_sign": {"disagree": 0}, "on_each_pair's_order": {"disagree": 0}}, "DD-r²SCAN against HSE06": {"on_each_member's_sign": {"disagree": 0}, "on_each_pair's_order": {"disagree": 0}, "mean_difference": 1.33, "mean_absolute_difference_as_percent_of_the_mean_size": 29.7, "mean_absolute_difference_in_changes_between_members_as_percent_of_their_mean_size": 25.0}, "HISS against HSE06": {"on_each_member's_sign": {"disagree": 0}, "on_each_pair's_order": {"disagree": 0}, "mean_difference": 0.85, "mean_absolute_difference_as_percent_of_the_mean_size": 19.0, "mean_absolute_difference_in_changes_between_members_as_percent_of_their_mean_size": 50.0}, "r²SCAN against HSE06": {"on_each_member's_sign": {"disagree": 0}, "on_each_pair's_order": {"disagree": 0}, "mean_difference": -0.775, "mean_absolute_difference_as_percent_of_the_mean_size": 17.3, "mean_absolute_difference_in_changes_between_members_as_percent_of_their_mean_size": 28.1}}}, {"quantity": "the mean of the two charges' relaxation energies, in eV", "methods_and_checks": ["DFT, in supercells of 120 to 224 sites, with the screened hybrid HSE06, r²SCAN with 1/ε∞ of exact exchange (DD-r²SCAN), the middle-range hybrid HISS and plain r²SCAN. Each has its own band edges and its own curves, along the line between the two charges' minima. A small v is a vacancy. These missed their lab check: 20 in HSE06, mostly in GaN, were too large by 0.17 eV on average (53% of their mean), as an offset and not a factor, though changes within a host were good to 28%."], "members": [{"member": "(+2/+1)", "note": "+1 is never the stable charge. HSE06's and r²SCAN's rest on an extended curve.", "HSE06": 1.58, "DD-r²SCAN": 1.73, "HISS": 1.77, "r²SCAN": 1.52}, {"member": "(+1/0)", "note": "+1 is never the stable charge.", "HSE06": 1.36, "DD-r²SCAN": 1.49, "HISS": 1.52, "r²SCAN": 1.31}], "agreement": {"margin": 0.03, "all methods": {"on_each_member's_sign": {"disagree": 0}, "on_each_pair's_order": {"disagree": 0}}, "DD-r²SCAN against HSE06": {"on_each_member's_sign": {"disagree": 0}, "on_each_pair's_order": {"disagree": 0}, "mean_difference": 0.14, "mean_absolute_difference_as_percent_of_the_mean_size": 9.5, "mean_absolute_difference_in_changes_between_members_as_percent_of_their_mean_size": 9.1}, "HISS against HSE06": {"on_each_member's_sign": {"disagree": 0}, "on_each_pair's_order": {"disagree": 0}, "mean_difference": 0.175, "mean_absolute_difference_as_percent_of_the_mean_size": 11.9, "mean_absolute_difference_in_changes_between_members_as_percent_of_their_mean_size": 13.6}, "r²SCAN against HSE06": {"on_each_member's_sign": {"disagree": 0}, "on_each_pair's_order": {"disagree": 0}, "mean_difference": -0.055, "mean_absolute_difference_as_percent_of_the_mean_size": 3.7, "mean_absolute_difference_in_changes_between_members_as_percent_of_their_mean_size": 4.5}}}, {"quantity": "the classical barrier to capturing an electron, in eV, where the level is in the gap and the curves give one under 2.5", "methods_and_checks": ["DFT, in supercells of 120 to 224 sites, with the screened hybrid HSE06, r²SCAN with 1/ε∞ of exact exchange (DD-r²SCAN), the middle-range hybrid HISS and plain r²SCAN. Each has its own band edges and its own curves, along the line between the two charges' minima. A small v is a vacancy. These missed their lab check: half of 16 in HSE06 were 0.12 to 2.3 eV where the measured activation energy is under 0.09, so a high one doesn't show that the real capture is slow."], "members": [{"member": "(+2/+1)", "note": "+1 is never the stable charge. HSE06's, DD-r²SCAN's, HISS's and r²SCAN's rest on an extended curve.", "HSE06": 0.03, "HISS": 0.07, "r²SCAN": 0.04}, {"member": "(+1/0)", "note": "+1 is never the stable charge. DD-r²SCAN's and HISS's rest on an extended curve."}]}, {"quantity": "the classical barrier to capturing a hole, in eV, where the level is in the gap and the curves give one under 2.5", "methods_and_checks": ["DFT, in supercells of 120 to 224 sites, with the screened hybrid HSE06, r²SCAN with 1/ε∞ of exact exchange (DD-r²SCAN), the middle-range hybrid HISS and plain r²SCAN. Each has its own band edges and its own curves, along the line between the two charges' minima. A small v is a vacancy. These missed their lab check: half of 16 in HSE06 were 0.12 to 2.3 eV where the measured activation energy is under 0.09, so a high one doesn't show that the real capture is slow."], "members": [{"member": "(+2/+1)", "note": "+1 is never the stable charge."}, {"member": "(+1/0)", "note": "+1 is never the stable charge."}]}]}